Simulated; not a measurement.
{"formula": "Ba2Mg4InGa3", "space_group": "P-4m2", "property": "Bader charges", "method": {"name": "r²SCAN, with Bader's analysis of the density", "program": "our DFT code", "known_error": "In our tests on over 100 crystals, our DFT code's and VASP's mean charges of an element differed by 0.01 e in the median, and by about 0.3 e at most, in perchlorates, where our DFT code's match a calculation with all the electrons."}, "notes": ["Sites are numbered by element in the order of the structure's list, and are given only where an element's atoms differ by 0.05 e or more.", "A Bader charge is not an oxidation state: in a salt it's usually smaller, and in an alloy it also counts how the atoms share the space.", "Our own script averages the atoms' charges, and gives any maximum of the density on a bond between two like atoms of a non-metal or metalloid to those atoms.", "Electrons between the atoms, as in an electride, count as an atom's unless the density has a maximum there."], "structure": {"cell": {"a": 4.773, "c": 11.823}, "sites": [["Ba", "2g", 0, 0.5, 0.2462], ["Mg", "1a", 0, 0, 0], ["Mg", "1b", 0.5, 0.5, 0], ["Mg", "2g", 0, 0.5, 0.6377], ["In", "1c", 0.5, 0.5, 0.5], ["Ga", "1d", 0, 0, 0.5], ["Ga", "2g", 0, 0.5, 0.8718]], "relaxed_in": "r²SCAN", "starting_structure": "a calculated one from the Alexandria database"}, "values": {"mean_charges_e": {"Ba": 1.17, "Mg": 1.3, "In": -1.38, "Ga": -2.05}, "charges_of_unlike_sites_e": {"Mg1": 1.34, "Mg2": 1.34, "Mg3": 1.26, "Ga1": -1.35, "Ga2": -2.4}, "mean_basin_volumes_Å3": {"Ba": 29.9, "Mg": 9.8, "In": 40.5, "Ga": 43.2}}, "ground_state": {"method": "r²SCAN", "program": "our DFT code", "energy_above_hull_meV_per_atom": 71, "magnetic_order": "none"}, "run_times": {"this_property": ["Our DFT code, r²SCAN single point with Bader charges (10 atoms, 384 k-points): 38 s on 4 vCPUs (AMD EPYC)."]}}